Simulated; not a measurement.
{"formula": "Ag6Au", "space_group": "R-3m", "property": "Mössbauer parameters", "of": {"nucleus": "197Au"}, "method": {"name": "r²SCAN", "program": "dft", "known_error": "Those of linear gold(I) were 11 to 38% too small, and those of square-planar gold(III) up to 1.9 mm/s off, most of all where the measured one is near zero."}, "notes": ["Spin–orbit coupling is left out, which can move the gradients at and beside Au. In our tests it moved some heavy elements' by next to nothing, and Bi's in Bi₂Se₃ by over half."], "structure": {"cell": {"a": 4.615, "c": 19.851}, "sites": [["Ag", "6c", 0, 0, 0.1426], ["Ag", "6c", 0, 0, 0.2854], ["Ag", "6c", 0, 0, 0.4289], ["Au", "3a", 0, 0, 0]], "relaxed_in": "r²SCAN", "starting_structure": "a calculated one from the Alexandria database"}, "values": {"sites": {"Au": {"isomer_shift_mm_per_s": null, "quadrupole_splitting_mm_per_s": -0.05}}}, "ground_state": {"method": "r²SCAN", "program": "dft", "energy_above_hull_meV_per_atom": 34, "magnetic_order": "none"}, "notes_on_the_results": {"notes": ["The parameters are for atoms at rest. Velocities are for the γ ray of 77.3 keV. The splitting has the sign of eQVzz, for the ground level's tabulated quadrupole moment Q of +547 mb (Stone, IAEA, INDC(NDS)-0833, 2021).", "At Au the isomer shift comes out as +1.54 mm/s.", "At Au, a coarser mesh of k-points changes the quadrupole splitting by 0.03 mm/s.", "So its gradient, in 10²¹ V/m², isn't given as a value: Vzz = −0.43 along c (towards a neighbouring Ag) and η = 0.", "By Löwdin's projections in the DFT code, Au's d orbitals hold 9.81 electrons, and dxy + dx²−y² − (dxz + dyz)/2 − dz² is 0.00, with z along the axis of Vzz. These counts move charge from anions to cations, so they compare only between sites with like neighbours, and to about 0.03 electron. A positive imbalance makes Vzz more positive, but uneven p orbitals, which aren't counted, often outweigh it.", "The isomer shift is against a source in Pt, from the density at the nucleus by a straight line that is fitted to the measured shifts of 12 sites. It misses those by nearly a fifth of their range, so the shift isn't given as a value."]}, "run_times": {"this_property": ["r²SCAN single point with electric field gradients (7 atoms, 4,000 k-points): 27 s on 4 vCPUs (AMD EPYC).", "r²SCAN single point with electric field gradients on a coarser k-mesh as a check (7 atoms, 1,568 k-points): 36 s on 4 vCPUs (Intel Xeon).", "r²SCAN single point (7 atoms, 864 k-points): 22 s on 4 vCPUs (AMD EPYC).", "Together these used 5.7 vCPU-minutes."]}}